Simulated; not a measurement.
{"formula": "Mg2ZrPd3", "space_group": "P-3m1", "property": "relaxed structure and formation energy", "method": {"name": "r²SCAN", "program": "dft", "known_error": "On alloys and other crystals with few anions or none in our tests, it missed measured formation enthalpies by 0.05 eV per atom and volumes by 1.5% on average. Its competing phases and elements may have used any of our builds. Put on one zero, their energies agreed within 0.13 meV per atom in nine of ten, but about one magnetic run in fifty ended in another state."}, "notes": ["A learned potential took the relaxation's first steps, and DFT finished it. No distortion of lower symmetry was looked for, except any that an order of spins or orbitals brings, so the crystal may be unstable against one.", "The hull is built from a list of measured and predicted phases of these elements, in the same method. Most of those were relaxed by a learned potential and then loosely by DFT, which in a few left the potential's cell as it was.", "In our tests the cohesive energies of 22 transition metals missed by 0.4 eV per atom on average, and a compound carries its elements' errors in proportion.", "The states at the Fermi level are averaged over about 0.1 eV.", "A label such as Mg1 counts that element's sites, in the structure's order.", "The formation energy is relative to hcp Mg, ω-Zr (lower in r²SCAN than its usual form) and fcc Pd (ferromagnetic in r²SCAN, unlike the real metal; the moments lower that metal by about 10 meV per Pd atom).", "Our list of phases has no other structure of this formula, so none was compared."], "structure": {"cell": {"a": 4.592, "c": 11.087}, "sites": [["Mg", "1a", 0, 0, 0], ["Mg", "1b", 0, 0, 0.5], ["Mg", "2d", "1/3", "2/3", 0.1595], ["Zr", "2d", "1/3", "2/3", 0.6693], ["Pd", "2c", 0, 0, 0.2478], ["Pd", "2d", "1/3", "2/3", 0.4132], ["Pd", "2d", "1/3", "2/3", 0.9144]], "relaxed_in": "r²SCAN", "before_relaxation": {"source": "a calculated one from the Alexandria database", "space_group": "P-3m1", "cell": {"a": 4.619, "c": 11.2}, "sites": [["Mg", "1a", 0, 0, 0], ["Mg", "1b", 0, 0, 0.5], ["Mg", "2d", "1/3", "2/3", 0.1607], ["Zr", "2d", "1/3", "2/3", 0.6704], ["Pd", "2c", 0, 0, 0.2465], ["Pd", "2d", "1/3", "2/3", 0.4152], ["Pd", "2d", "1/3", "2/3", 0.916]]}}, "values": {"formation_energy_eV_per_atom": -0.698, "energy_above_hull_meV_per_atom": 8, "cohesive_energy_eV_per_atom": 4.27, "band_gap_eV": 0.0, "states_at_fermi_level_per_eV_per_atom": 0.56, "unenhanced_sommerfeld_coefficient_mJ_per_K2_per_mol_of_atoms": 1.33, "density_g_per_cm3": 7.53, "volume_Å3_per_atom": 16.88, "magnetic_order": "none", "dimensions_of_bonding": 3, "is_polar": false, "nearest_neighbours_Å": {"Mg–Pd": 2.72, "Zr–Pd": 2.72}, "neighbours": {"Mg1": "8 Pd (2 at 2.75 and 6 at 2.82 Å) and 6 Mg at 3.19 Å", "Mg2": "8 Pd (2 at 2.80 and 6 at 2.82 Å) and 6 Zr at 3.25 Å", "Mg3": "8 Pd at 2.72 to 2.83 Å, 3 Mg at 3.19 Å and 3 Zr at 3.26 Å", "Zr": "8 Pd at 2.72 to 2.84 Å and 6 Mg (3 at 3.25 and 3 at 3.26 Å)", "Pd1": "5 Mg (1 at 2.75, 1 at 2.80 and 3 at 2.83 Å), 3 Zr at 2.81 Å and 6 Pd (3 at 3.20 and 3 at 3.22 Å)", "Pd2": "4 Zr (3 at 2.80 and 1 at 2.84 Å), 4 Mg (1 at 2.81 and 3 at 2.82 Å) and 6 Pd (3 at 3.22 and 3 at 3.28 Å)", "Pd3": "1 Zr at 2.72 Å, 7 Mg (1 at 2.72, 3 at 2.78 and 3 at 2.82 Å) and 6 Pd (3 at 3.20 and 3 at 3.26 Å)"}, "lowest_mixture_of_other_formulas": [{"formula": "MgZrPd2", "space_group": "Fm-3m", "share_of_atoms": 0.667, "formation_energy_eV_per_atom": -0.7, "structure_is_from": "the Materials Project"}, {"formula": "MgPd", "space_group": "Pm-3m", "share_of_atoms": 0.333, "formation_energy_eV_per_atom": -0.717, "structure_is_from": "the Materials Project"}], "energy_above_that_mixture_meV_per_atom": 8}, "notes_on_the_results": {"notes": ["No lower state came from starting with parallel or opposed spins."]}, "run_times": {"relaxation_and_ground_state": ["The learned potential PET-MAD, first guess at the structure, which DFT may not use (12 atoms): 9 s on 4 vCPUs (Intel Xeon).", "r²SCAN single point, 8 runs (12 atoms): from 12 s (243 k-points, light settings) to 43 s (243 k-points, spin-polarised, light settings) on 4 vCPUs (Intel Xeon), summing to 3.1 min.", "r²SCAN single point, 4 runs (24 atoms, 128 k-points, spin-polarised, light settings): 16 to 51 s each on 16 vCPUs (Intel Xeon), summing to 2.1 min.", "r²SCAN relaxation (12 atoms, 243 k-points, 5 steps): 16 s on 16 vCPUs (Intel Xeon).", "r²SCAN single point with band energies (12 atoms, 243 k-points, bands at 139 k-points): 14 s on 16 vCPUs (Intel Xeon).", "Together these used 55 vCPU-minutes."]}}